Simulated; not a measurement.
{"fragment": "CH3C(C)C(CH2)O", "formula": "C5H5O", "face": "Ru(0001)", "about": "Part of a network of reactions for the thermal atomic layer deposition of Ru on itself. The slab was cut from the crystal at rev-vdW-DF2's lattice (a = 2.711, c = 4.276 Å), and is 6.4 Å thick, with its lowest 50% of atoms held. In rev-vdW-DF2's tests of this slab with Cl, CO and an adatom, a finer k-mesh than the energies' moved an energy of adsorption by up to 0.01 eV (0.5%), a wider cell (where the site was the same) by 0.01 eV (0.6%), and more held layers by 0.07 eV (3.3%), where the percentages are of those energies' mean size.", "method": "Plane-wave PAW DFT. rev-vdW-DF2 made the structures and vibrations, from starts that learned potentials proposed, and r²SCAN+rVV10, optB88-vdW and RPBE are single points on those structures. optB88-vdW is close kin to rev-vdW-DF2, so their agreement shows little, and RPBE has no dispersion, so it binds large fragments too weakly. A star marks what is adsorbed. Each fragment is alone in its cell on a clean face, where a film that grows is crowded and rough. Energies are electronic, with no zero-point energy unless they say so. The slab is Ru64, with its lowest 32 atoms held, in a cell of 1.02 nm² by 25 Å, with a dipole correction. Its k-mesh is 2×2 shifted for structures and 3×3 shifted for energies, which are extrapolated from a Gaussian smearing of 0.2 eV. Each energy had a search for lower electronic states. rev-vdW-DF2's also tested for a magnet, and the other methods have spin only where it found one. Free molecules and solids were relaxed in rev-vdW-DF2 too, in cells and meshes of their own, and each method has one cutoff for them and the slab. Atoms count as bonded within 1.22 times the sum of their covalent radii plus 0.1 Å, and hollows of different stacking aren't told apart. Wavenumbers are with the slab held still, so by the reduced mass the stretch of a bond to one of its atoms is too low, by up to about half where that atom is much the lighter.", "search": "The learned potential PET-MAD relaxed 64 starts, which were made by docking it at random sites. It then tried 32 changes to the lowest. Another learned potential relaxed 96 more starts. DFT relaxed 5 of the proposed structures.", "known_errors": ["Against 9 binding energies of H, O and small molecules on Ru, Rh and Ir, derived from measurements, the mean absolute error was 0.33 eV (29% of the mean size) in rev-vdW-DF2, 0.49 (43%) in r²SCAN+rVV10, 0.33 (29%) in optB88-vdW and 0.29 (25%) in RPBE. In rev-vdW-DF2, all of them were too strong. RPBE's error is mostly that of NH₃ and two alkanes, which it binds too weakly or not at all. In rev-vdW-DF2, 7 differences between them of over 0.2 eV (0.61 on average) were 25% off, and 100% had the right sign. So rev-vdW-DF2 missed our pass mark (0.2 eV and 25%, with differences under 50% off and 85% right in sign). Trends between faces are barely tested. No measured case had a halogen, a precursor or a large ligand, or was on Mo or a compound.", "A random 75 early fragments were searched again, about three times as hard and from another seed. In rev-vdW-DF2 that found a state over 0.1 eV lower (3% of a mean formation energy) in 6 of them, by at most 0.8 eV. The larger ones among them had had about 50 to 65 starts on PET-MAD, where later ones have 112."], "first_starts_that_became_something_else_on_PET-MAD": {"[CH3][C]1[C]2[CH2][C]12[O]*": 1}, "formation_energy_eV": {"reaction": "5 CH4(g) + H2O(g) → CH3C(C)C(CH2)O* + 8.5 H2(g)", "rev-vdW-DF2": 3.81, "r²SCAN+rVV10": 4.22, "optB88-vdW": 3.86, "RPBE": 6.0, "range": "2.19 eV, 49% of their mean size (0.41 eV without RPBE)", "signs": "agree"}, "in_rev-vdW-DF2": {"bonded": "C to 3 Ru; C to 1 Ru (×3); O to 1 Ru", "bonds_to_the_slab_Å": {"C1–Ru(s)": [2.01, 2.04, 2.07], "C2–Ru(s)": [2.16], "C7–Ru(s)": [2.53], "C8–Ru(s)": [2.21], "O11–Ru(s)": [2.03]}, "own_bonds_Å": {"C1–C2": 1.45, "C2–C3": 1.51, "C2–C7": 1.48, "C7–C8": 1.46, "C7–O11": 1.32}, "bader_charge_e": -1.01, "bader_charges_e": {"C1": -0.5, "C2": -0.08, "C3": 0.03, "C7": 0.62, "C8": -0.16, "O11": -1.04}, "work_function_eV": {"clean": 5.3, "with_it": 4.85}, "d_band_centre_of_the_bonded_atoms_when_clean_eV": -1.46, "largest_move_of_a_slab_atom_Å": 0.12, "wavenumbers_cm-1": "116 131 144 172 239 298 326 386 415 469 482 542 591 627 669 744 906 944 970 1003 1081 1201 1226 1280 1348 1399 1415 1427 2915 2979 2999 3007 3078", "poses_and_their_eV_above_it_on_the_structures_mesh": [["C to 3 Ru; C to 1 Ru (×3); O to 1 Ru", 0.0], ["C to 3 Ru; C to 1 Ru (×3); O to 1 Ru", 0.03], ["C to 3 Ru; C to 1 Ru (×3); O to 2 Ru", 0.07], ["C to 3 Ru; C to 1 Ru (×2); C to 2 Ru; O to 1 Ru", 0.16], ["C to 3 Ru; C to 1 Ru (×2); O to 1 Ru", 0.24]], "structure_Å": "C1 0.00 0.00 1.28; C2 -1.03 -0.61 2.11; C3 -1.86 0.21 3.06; H4 -1.47 0.10 4.09; H5 -1.81 1.28 2.79; H6 -2.92 -0.09 3.07; C7 -1.14 -2.09 2.11; C8 -2.42 -2.78 2.24; H9 -3.25 -2.20 2.66; H10 -2.32 -3.78 2.69; O11 -0.05 -2.83 2.02; Ru(s) -1.44 -0.74 -0.01; Ru(s) -0.02 1.66 0.11; Ru(s) 1.41 -0.78 0.08; Ru(s) -2.75 -3.08 0.07; Ru(s) 0.00 -3.11 0.01"}, "run_times": ["a search for a fragment's poses with the learned potential PET-MAD (75 atoms): 261 s on 16 vCPUs (AMD EPYC).", "relaxations with a learned potential, and not DFT (75 atoms): 14 s on one shared H100.", "rev-vdW-DF2 relaxation of a slab, 6 runs (64 to 75 atoms): 29 to 91 s each on 16 vCPUs (AMD EPYC).", "rev-vdW-DF2 single point on a slab, with a search for lower electronic states, 3 runs (64 to 75 atoms): 18 to 319 s each on 16 vCPUs (AMD EPYC).", "r²SCAN+rVV10 single point on a slab, with a search for lower electronic states, 2 runs (64 to 75 atoms): 115 to 221 s each on 16 vCPUs (AMD EPYC).", "optB88-vdW single point on a slab, with a search for lower electronic states, 2 runs (64 to 75 atoms): 35 to 54 s each on 16 vCPUs (AMD EPYC).", "RPBE single point on a slab, with a search for lower electronic states, 2 runs (64 to 75 atoms): 31 to 38 s each on 16 vCPUs (AMD EPYC).", "rev-vdW-DF2 force constants of an adsorbate by finite differences in the DFT code, 2 runs (75 atoms): 384 to 610 s each on 16 vCPUs (AMD EPYC)."]}